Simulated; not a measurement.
{"series": "Ions by the loss of NH2 from HfCp(NH2)ₙ, in the gas", "what_changes": "the number of NH2 ligands, n", "about": "These values are gathered from the members' own records, and the series may have further members that aren't given here. A pair of members is compared in the methods that have both. The methods disagree on it if two put it in opposite orders, each by more than any stated margin, and it's otherwise too close to tell if one is within that margin. Signs are counted likewise. A percentage is null where the mean size is within the margin. Agreement between methods doesn't show that they're right.", "quantities": [{"quantity": "the threshold at 0 K of dissociative attachment, with the electron on what is lost, in eV", "methods_and_checks": ["A threshold is the least energy that an electron has to bring for the parts at rest, with no barrier or resonance calculated, and a negative one means that the step gives out energy. Single points in PySCF, in a triple-zeta basis with diffuse functions (quadruple zeta for CCSD(T)), on ωB97X-D3(BJ) structures, with a shared spin–orbit shift and, unless the value is vertical, zero-point energy. A member may never have been made. Each ion has the lowest form that any start reached. Other isomers weren't searched for, and may lie lower. Thresholds of attachment aren't checked against measurements."], "members": [{"member": "e⁻ + HfCp(NH2) → HfCp + NH2⁻", "note": "In ωB97M-V, HfCp(NH2) is a mixture of spins (⟨S²⟩ is 0.29, against 0.00 for a pure singlet), and no energy is corrected for that. In the reference determinant of CCSD(T), HfCp is a mixture of spins (⟨S²⟩ is 0.97, against 0.75 for a pure doublet), which makes CCSD(T) and B2GP-PLYP-D3(BJ) less sure.", "ωB97M-V": 3.85, "PBE0-D3(BJ)": 3.87, "r²SCAN-D4": 3.88, "B2GP-PLYP-D3(BJ)": 3.88, "CCSD(T)": 3.66}, {"member": "e⁻ + HfCp(NH2)2 → HfCp(NH2) + NH2⁻", "note": "In ωB97M-V, HfCp(NH2) is a mixture of spins (⟨S²⟩ is 0.29, against 0.00 for a pure singlet), and no energy is corrected for that.", "ωB97M-V": 3.67, "PBE0-D3(BJ)": 3.85, "r²SCAN-D4": 3.91, "B2GP-PLYP-D3(BJ)": 3.82, "CCSD(T)": 3.66}, {"member": "e⁻ + HfCp(NH2)3 → HfCp(NH2)2 + NH2⁻", "ωB97M-V": 3.75, "PBE0-D3(BJ)": 3.69, "r²SCAN-D4": 3.65, "B2GP-PLYP-D3(BJ)": 3.75}], "agreement": {"margin": 0.05, "all methods": {"on_each_member's_sign": {"agree": 3, "disagree": 0}, "on_each_pair's_order": {"agree": 1, "disagree": 1, "too_close_to_tell": 1}}, "PBE0-D3(BJ) against ωB97M-V": {"on_each_member's_sign": {"agree": 3, "disagree": 0}, "on_each_pair's_order": {"agree": 1, "disagree": 1, "too_close_to_tell": 1}, "mean_difference": 0.0467, "mean_absolute_difference_as_percent_of_the_mean_size": 2.3, "mean_absolute_difference_in_changes_between_members_as_percent_of_their_mean_size": 133.3}, "r²SCAN-D4 against ωB97M-V": {"on_each_member's_sign": {"agree": 3, "disagree": 0}, "on_each_pair's_order": {"agree": 1, "disagree": 1, "too_close_to_tell": 1}, "mean_difference": 0.0567, "mean_absolute_difference_as_percent_of_the_mean_size": 3.3, "mean_absolute_difference_in_changes_between_members_as_percent_of_their_mean_size": 188.9}, "B2GP-PLYP-D3(BJ) against ωB97M-V": {"on_each_member's_sign": {"agree": 3, "disagree": 0}, "on_each_pair's_order": {"agree": 2, "disagree": 1}, "mean_difference": 0.06, "mean_absolute_difference_as_percent_of_the_mean_size": 1.6, "mean_absolute_difference_in_changes_between_members_as_percent_of_their_mean_size": 83.3}, "CCSD(T) against ωB97M-V": {"on_each_member's_sign": {"agree": 2, "disagree": 0}, "on_each_pair's_order": {"agree": 0, "disagree": 0, "too_close_to_tell": 1}, "mean_difference": -0.1, "mean_absolute_difference_as_percent_of_the_mean_size": 2.7, "mean_absolute_difference_in_changes_between_members_as_percent_of_their_mean_size": 100.0}}}, {"quantity": "the threshold at 0 K of dissociative ionisation, in eV", "methods_and_checks": ["A threshold is the least energy that an electron has to bring for the parts at rest, with no barrier or resonance calculated, and a negative one means that the step gives out energy. Single points in PySCF, in a triple-zeta basis with diffuse functions (quadruple zeta for CCSD(T)), on ωB97X-D3(BJ) structures, with a shared spin–orbit shift and, unless the value is vertical, zero-point energy. A member may never have been made. Each ion has the lowest form that any start reached. Other isomers weren't searched for, and may lie lower. The check that follows covers only the members that are marked as within it. On 16 measured thresholds of dissociative ionisation (of halomethanes, three hydrides and three carbonyls), ωB97M-V is off by a mean of 0.25 eV (2.1%), which passes the limit of 3% that was set beforehand, as do its trends."], "members": [{"member": "e⁻ + HfCp(NH2) → HfCp⁺ + NH2 + 2 e⁻", "note": "The methods disagree on the spin of HfCp⁺: the triplet is lower in PBE0-D3(BJ) and r²SCAN-D4, by up to 0.08 eV. The relaxed HfCp⁺ is taken as the singlet in every method. In ωB97M-V, HfCp(NH2) is a mixture of spins (⟨S²⟩ is 0.29, against 0.00 for a pure singlet), and no energy is corrected for that. Its own record has more doubts.", "ωB97M-V": 10.49, "PBE0-D3(BJ)": 10.32, "r²SCAN-D4": 10.31, "B2GP-PLYP-D3(BJ)": 10.46, "CCSD(T)": 10.54}, {"member": "e⁻ + HfCp(NH2)2 → HfCp(NH2)⁺ + NH2 + 2 e⁻", "ωB97M-V": 10.36, "PBE0-D3(BJ)": 10.23, "r²SCAN-D4": 10.28, "B2GP-PLYP-D3(BJ)": 10.36, "CCSD(T)": 10.4}, {"member": "e⁻ + HfCp(NH2)3 → HfCp(NH2)2⁺ + NH2 + 2 e⁻", "ωB97M-V": 9.89, "PBE0-D3(BJ)": 9.74, "r²SCAN-D4": 9.78, "B2GP-PLYP-D3(BJ)": 9.89}], "agreement": {"margin": 0.05, "all methods": {"on_each_member's_sign": {"agree": 3, "disagree": 0}, "on_each_pair's_order": {"agree": 2, "disagree": 0, "too_close_to_tell": 1}}, "PBE0-D3(BJ) against ωB97M-V": {"on_each_member's_sign": {"agree": 3, "disagree": 0}, "on_each_pair's_order": {"agree": 3, "disagree": 0}, "mean_difference": -0.15, "mean_absolute_difference_as_percent_of_the_mean_size": 1.5, "mean_absolute_difference_in_changes_between_members_as_percent_of_their_mean_size": 6.7}, "r²SCAN-D4 against ωB97M-V": {"on_each_member's_sign": {"agree": 3, "disagree": 0}, "on_each_pair's_order": {"agree": 2, "disagree": 0, "too_close_to_tell": 1}, "mean_difference": -0.123, "mean_absolute_difference_as_percent_of_the_mean_size": 1.2, "mean_absolute_difference_in_changes_between_members_as_percent_of_their_mean_size": 16.7}, "B2GP-PLYP-D3(BJ) against ωB97M-V": {"on_each_member's_sign": {"agree": 3, "disagree": 0}, "on_each_pair's_order": {"agree": 3, "disagree": 0}, "mean_difference": -0.01, "mean_absolute_difference_as_percent_of_the_mean_size": 0.1, "mean_absolute_difference_in_changes_between_members_as_percent_of_their_mean_size": 5.0}, "CCSD(T) against ωB97M-V": {"on_each_member's_sign": {"agree": 2, "disagree": 0}, "on_each_pair's_order": {"agree": 1, "disagree": 0}, "mean_difference": 0.045, "mean_absolute_difference_as_percent_of_the_mean_size": 0.4, "mean_absolute_difference_in_changes_between_members_as_percent_of_their_mean_size": 7.7}}}, {"quantity": "the threshold at 0 K of dissociative attachment, with the electron on what remains, in eV", "methods_and_checks": ["A threshold is the least energy that an electron has to bring for the parts at rest, with no barrier or resonance calculated, and a negative one means that the step gives out energy. Single points in PySCF, in a triple-zeta basis with diffuse functions (quadruple zeta for CCSD(T)), on ωB97X-D3(BJ) structures, with a shared spin–orbit shift and, unless the value is vertical, zero-point energy. A member may never have been made. Each ion has the lowest form that any start reached. Other isomers weren't searched for, and may lie lower. Thresholds of attachment aren't checked against measurements."], "members": [{"member": "e⁻ + HfCp(NH2) → HfCp⁻ + NH2", "note": "In ωB97M-V, HfCp(NH2) is a mixture of spins (⟨S²⟩ is 0.29, against 0.00 for a pure singlet), and no energy is corrected for that. In the reference determinant of CCSD(T), HfCp⁻ is a mixture of spins (⟨S²⟩ is 2.22, against 2.00 for a pure triplet), which makes CCSD(T) and B2GP-PLYP-D3(BJ) less sure.", "ωB97M-V": 4.29, "PBE0-D3(BJ)": 3.92, "r²SCAN-D4": 3.88, "B2GP-PLYP-D3(BJ)": 4.24, "CCSD(T)": 3.99}, {"member": "e⁻ + HfCp(NH2)2 → HfCp(NH2)⁻ + NH2", "note": "In the reference determinant of B2GP-PLYP-D3(BJ), HfCp(NH2)⁻ is a mixture of spins (⟨S²⟩ is 1.03, against 0.75 for a pure doublet), which makes B2GP-PLYP-D3(BJ) less sure.", "ωB97M-V": 4.13, "PBE0-D3(BJ)": 4.09, "r²SCAN-D4": 4.1, "B2GP-PLYP-D3(BJ)": 4.19, "CCSD(T)": 3.96}], "agreement": {"margin": 0.05, "all methods": {"on_each_member's_sign": {"agree": 2, "disagree": 0}, "on_each_pair's_order": {"agree": 0, "disagree": 1}}, "PBE0-D3(BJ) against ωB97M-V": {"on_each_member's_sign": {"agree": 2, "disagree": 0}, "on_each_pair's_order": {"agree": 0, "disagree": 1}, "mean_difference": -0.205, "mean_absolute_difference_as_percent_of_the_mean_size": 4.9, "mean_absolute_difference_in_changes_between_members_as_percent_of_their_mean_size": 206.2}, "r²SCAN-D4 against ωB97M-V": {"on_each_member's_sign": {"agree": 2, "disagree": 0}, "on_each_pair's_order": {"agree": 0, "disagree": 1}, "mean_difference": -0.22, "mean_absolute_difference_as_percent_of_the_mean_size": 5.2, "mean_absolute_difference_in_changes_between_members_as_percent_of_their_mean_size": 237.5}, "B2GP-PLYP-D3(BJ) against ωB97M-V": {"on_each_member's_sign": {"agree": 2, "disagree": 0}, "on_each_pair's_order": {"agree": 0, "disagree": 0, "too_close_to_tell": 1}, "mean_difference": 0.005, "mean_absolute_difference_as_percent_of_the_mean_size": 1.3, "mean_absolute_difference_in_changes_between_members_as_percent_of_their_mean_size": 68.8}, "CCSD(T) against ωB97M-V": {"on_each_member's_sign": {"agree": 2, "disagree": 0}, "on_each_pair's_order": {"agree": 0, "disagree": 0, "too_close_to_tell": 1}, "mean_difference": -0.235, "mean_absolute_difference_as_percent_of_the_mean_size": 5.6, "mean_absolute_difference_in_changes_between_members_as_percent_of_their_mean_size": 81.2}}}]}